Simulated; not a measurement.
{"formula": "C12H16FNO4", "space_group": "P-1", "property": "band gap under pressure", "method": {"name": "r²SCAN+rVV10, from cells of slightly less and more volume with the shape and atoms relaxed, at 0 K", "program": "dft", "known_error": "In our tests of r²SCAN on nine mostly stiff crystals without moments, the gap's dE/d ln V was on average 1.0 eV from the measured one and its dE/dP 7 meV per GPa, though a soft crystal's error per GPa can be many times that."}, "notes": ["Its molecules, chains or layers are only weakly bound to one another, so the modulus, and any slope per GPa, is rough.", "The remaining notes are on the crystal's structure and ground state.", "In a crystal of molecules, the gap in r²SCAN+rVV10 was typically 35 to 45% narrower than by G₀W₀ in our tests."], "caution": "Some of these results are doubtful; see the notes after them.", "values": {"gap_slope_with_pressure_meV_per_GPa": -43.3, "gap_slope_with_log_volume_eV": 0.55, "least_direct_gap_slope_with_log_volume_eV": 0.55, "hydrostatic_bulk_modulus_GPa": 12.8}, "structure": {"cell": {"a": 5.599, "b": 10.015, "c": 10.307, "alpha": 89.82, "beta": 84.3, "gamma": 82.34}, "sites": [["C", "2i", 0.0024, 0.2743, 0.2304], ["C", "2i", 0.0178, 0.6656, 0.3575], ["C", "2i", 0.037, 0.7, 0.226], ["C", "2i", 0.0727, 0.0285, 0.2249], ["C", "2i", 0.1764, 0.2718, 0.1075], ["C", "2i", 0.1996, 0.5749, 0.4052], ["C", "2i", 0.2418, 0.6476, 0.1445], ["C", "2i", 0.2407, 0.036, 0.1021], ["C", "2i", 0.3574, 0.1918, 0.5963], ["C", "2i", 0.3999, 0.5198, 0.3239], ["C", "2i", 0.4193, 0.5592, 0.1949], ["C", "2i", 0.4447, 0.8435, 0.5154], ["H", "2i", 0.0164, 0.3618, 0.2905], ["H", "2i", 0.054, 0.8582, 0.6106], ["H", "2i", 0.1126, 0.976, 0.7982], ["H", "2i", 0.1016, 0.2318, 0.815], ["H", "2i", 0.1265, 0.3588, 0.0473], ["H", "2i", 0.1327, 0.9423, 0.2839], ["H", "2i", 0.1842, 0.7243, 0.792], ["H", "2i", 0.1802, 0.5465, 0.5066], ["H", "2i", 0.2397, 0.1567, 0.3383], ["H", "2i", 0.2325, 0.9499, 0.0389], ["H", "2i", 0.2619, 0.6752, 0.0428], ["H", "2i", 0.2869, 0.0986, 0.6274], ["H", "2i", 0.3613, 0.2749, 0.1336], ["H", "2i", 0.4278, 0.0345, 0.1266], ["H", "2i", 0.438, 0.2333, 0.677], ["H", "2i", 0.4635, 0.5542, 0.6406], ["O", "2i", 0.1691, 0.2865, 0.5535], ["O", "2i", 0.1717, 0.1544, 0.0302], ["O", "2i", 0.2441, 0.896, 0.4821], ["O", "2i", 0.4903, 0.8208, 0.6313], ["N", "2i", 0.0676, 0.1508, 0.306], ["F", "2i", 0.3803, 0.4913, 0.8837]], "relaxed_in": "r²SCAN+rVV10", "starting_structure": "a measured one from the Crystallography Open Database"}, "ground_state": {"method": "r²SCAN+rVV10", "program": "dft", "energy_above_hull_meV_per_atom": 223, "band_gap_eV": 3.81, "magnetic_order": "none"}, "notes_on_the_results": {"notes": ["With 2% less and more volume (steps of 0.02 in ln V), and the shape and atoms relaxed, the pressure changes by +0.28 and −0.23 GPa, which is a bulk modulus of 12.8 GPa. Each 1% of volume changes a by 0.51%, b by 0.31% and c by 0.27%, and the angles too.", "The r²SCAN+rVV10 gap changes by −11 meV when squeezed and by +11 meV when stretched, so dE/d ln V is 0.55 eV and dE/dP is −43.3 meV per GPa.", "The gap stays direct, so the least direct gap has nearly the same slope.", "A slope of under 1 eV in the volume is within the method's error, so even its sign is unsure.", "The remaining notes are on the crystal's structure and ground state.", "Its volume ends 7% smaller than in the measured structure from which it began. The calculation leaves out thermal and zero-point expansion."]}, "run_times": {"this_property": ["r²SCAN+rVV10 relaxation in a fixed cell, 11 runs (68 atoms, 72 k-points): from 36 s (8 steps) to 3.0 min (11 steps) on 16 vCPUs, summing to 15 min.", "r²SCAN+rVV10 single point with band energies, 3 runs (68 atoms, 16 k-points): from 6 s (bands at 21 k-points) to 16 s (bands at 35 k-points) on 16 vCPUs, summing to 34 s.", "Together these used 4.2 vCPU-hours."]}}